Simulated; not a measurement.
{"formula": "Cu2FeInSe4", "space_group": "I-42m", "property": "lattice thermal conductivity", "of": {"temperature_K": 600}, "method": {"name": "the phonons' Boltzmann equation with three-phonon, four-phonon and isotope scattering but none by spins, and wave-like tunnelling between branches, on forces from r²SCAN", "program": "The DFT code, phono3py 4.13 and FourPhonon 1.3, with our own scripts for the force constants", "known_error": "In our tests near 300 K, some in PBEsol, crystals that were too anharmonic for this method or had imaginary modes came out at 0.3 to 4 times the measured value."}, "notes": ["The crystal is taken as perfectly ordered, and any mixing of its elements on one kind of site, as in a solid solution, would usually lower the conductivity, and greatly if their masses differ widely.", "Wavevectors q are in the reciprocal axes of the conventional cell.", "The remaining notes are on the crystal's structure and ground state.", "A non-collinear magnetic order, of which none was calculated, may be lower.", "r²SCAN can choose the wrong magnetic order, or give one to a crystal that really has none."], "caution": "Some of these results are doubtful; see the notes after them.", "values": {"conductivity_W_per_m_K": null}, "structure": {"cell": {"a": 5.689, "c": 11.306}, "sites": [["Cu", "4d", 0, 0.5, 0.25], ["Fe", "2a", 0, 0, 0], ["In", "2b", 0, 0, 0.5], ["Se", "8i", 0.2344, 0.2344, 0.133]], "relaxed_in": "r²SCAN", "starting_structure": "a calculated one from the Materials Project"}, "ground_state": {"method": "r²SCAN", "program": "dft", "energy_above_hull_meV_per_atom": 32, "magnetic_order": "antiferromagnetic"}, "notes_on_the_results": {"notes": ["The conductivity isn't settled, since in displacements as large as thermal motion's at 600 K the cubic forces are 32.9% of the harmonic ones, and we trust force constants of the lattice at rest only up to 30%. Its phonons' widths are on average 5.7% of their frequencies. The fitted force constants give no imaginary phonon.", "The solution itself came to 3.16 W/(m K), as a mean over directions. That and the figures below may be far off, and count as no values. In our tests, crystals that were too anharmonic mostly came out at 0.4 to 0.9 times their measured conductivities, but CuI at 4 times. The force constants were fitted to the forces in 68 randomly displaced supercells, without the long-range forces of Born charges, which couldn't be calculated.", "By direction, the solution came to 3.21 W/(m K) in the plane of a and b, and 3.05 along c.", "The forces are those of the antiferromagnetic state that was calculated, at 0 K. Its spins then have less symmetry than the crystal, so the fit averages the force constants over their domains, and misses the harmonic forces by 1.3%. Heat that the spins carry is left out, and so is their scattering of phonons. That scattering would lower the lattice's part, above all where the spins are disordered. In our test at 300 K, MnF₂, MnO and MnTe, and NiO and Fe₂O₃ with a U, came out at 0.7 to 1.4 times their measured conductivities, but Cr₂O₃ at 3.4 times.", "The heat capacity is 1.79 MJ/(m³ K). In displacements as large as classical thermal motion's, the cubic forces are 33% of the harmonic ones. The strongest bonds set that figure, which says little of a loosely held atom. Over all the modes, most of which carry little heat, the phonons' widths are on average 5.7% of their frequencies, and would be 3.0% without four-phonon scattering. Four-phonon collisions make 29% of the scattering of those that carry the heat.", "Half of the heat is carried by phonons below 26 cm⁻¹, and nine tenths below 69, in a spectrum that reaches 265 and whose widest gap runs from 213 to 240. Half is carried by free paths of over 100 nm, in modes that hold 0.40% of the heat capacity. Half is carried by phonons that are faster than 2.1 km/s, and half by those that live longer than 39 ps. These medians follow whichever modes still carry the heat, so more scattering can raise them.", "By frequency, 27% of the heat is carried below 20 cm⁻¹, and from there, in steps of 10 cm⁻¹, the shares are 29, 18, 11, 4, 2, 3, 1 and 2%, with 4% above 100. By branch, counted from the lowest at each wavevector, the first 6 carry 34, 30, 23, 1, 1 and 1%, and the other 18 together 9%.", "These are the 8 modes with the largest shares of the heat on this mesh of 1,210 wavevectors, each with its number of equivalent wavevectors, its frequency, speed and lifetime, and their joint share: branch 3 at q = (1/11, 0, 0), ×4, 21 cm⁻¹, 3.9 km/s, 100 ps, 6.6%; branch 2 at q = (1/11, 0, 0), ×4, 13 cm⁻¹, 2.3 km/s, 190 ps, 4.4%; branch 1 at q = (1/11, 0, 0), ×4, 12 cm⁻¹, 2.2 km/s, 200 ps, 4.3%; branch 2 at q = (1/11, 0, 1/5), ×8, 18 cm⁻¹, 2.2 km/s, 100 ps, 4.1%; branch 3 at q = (1/11, 0, 1/5), ×8, 33 cm⁻¹, 4.0 km/s, 29 ps, 3.7%; branch 3 at q = (0, 0, 1/5), ×2, 23 cm⁻¹, 3.8 km/s, 96 ps, 3.5%; branch 1 at q = (1/11, 0, 1/5), ×8, 13 cm⁻¹, 1.6 km/s, 150 ps, 3.0%; branch 2 at q = (1/11, 1/11, 1/5), ×8, 17 cm⁻¹, 1.8 km/s, 110 ps, 2.3%. The modes nearest Γ also stand for the longer waves that the mesh misses, so their shares, and those of the lowest frequencies, depend on the mesh. The four-phonon rates are sampled at random, so the lifetime and share of a mode that is scattered mostly that way can be far off.", "It would be 40% higher without four-phonon scattering, the same with one isotope of each element, and the same by relaxation times, which treat every collision as resisting the flow. Tunnelling between modes gives 5% of it, or 0.15 W/(m K), which is left out of the shares of the heat above. Our own correction for the longest sound waves, which phono3py's mesh samples poorly, gives 16% of the conductivity. In grains of 100 nm, whose walls scatter every phonon, it is 1.68 W/(m K), or 53% as much. That includes 0.15 W/(m K) of tunnelling, which was calculated again with the walls' scattering added to the modes' widths. Of the heat in those grains, tunnelling aside, half is carried below 36 cm⁻¹ and nine tenths below 93, and the lowest three branches carry 76%. With tunnelling, the conductivity within such a grain is 1.74 W/(m K) along a, 1.74 along b and 1.55 along c. Tunnelling isn't calculated again for the mean values without four-phonon scattering and with one isotope of each element, but is held at 0.15 W/(m K).", "By the fitted force constants, the lowest optical mode at Γ is 61 cm⁻¹, moving the atoms mostly perpendicular to c, with 37% of its kinetic energy on Se, 31% on Cu and 29% on In; and the lowest mode of the waves that double the cell, at q = (1/2, 1/2, 0), is 44 cm⁻¹, with 39% of its kinetic energy on Se, 39% on In and 22% on Cu. A mode can be low because its atoms are heavy, so these shares needn't show which atom is held most loosely.", "At 600 K its phonons are strongly damped. Heat then also shifts their frequencies, which is left out, and can change the value by a third or more.", "A separate calculation of its harmonic spectrum, by frozen waves, found no imaginary mode at its own wavevectors.", "The remaining notes are on the crystal's structure and ground state.", "Calculated moments can open a gap as narrow as this crystal's in one that is really a metal, as r²SCAN's do in TaSe₂, though a real gap may also be wider."]}, "run_times": {"this_property": ["Drawing of randomly displaced supercells: 1 s on 4 vCPUs (AMD EPYC).", "r²SCAN single point, 72 runs (spin-polarised): from 83 s (48 atoms, 16 k-points) to 13 min (64 atoms, 24 k-points) on 16 vCPUs (Intel Xeon), summing to 4.6 h.", "PBEsol+U single point, 4 runs (16 atoms, spin-polarised): from 25 s to 43 s (both of those: 30 k-points) on 4 vCPUs (Intel Xeon), summing to 2.0 min.", "PBEsol+U single point (16 atoms, 288 k-points, spin-polarised): 83 s on 16 vCPUs (Intel Xeon).", "PBEsol+U search for the lowest filling of the orbitals, 2 runs (16 atoms, 15 k-points, spin-polarised, light settings): 38 s to 2.3 min each on 4 vCPUs (Intel Xeon).", "PBEsol+U relaxation (16 atoms, 120 k-points, spin-polarised, 7 steps): 1.7 min on 16 vCPUs (Intel Xeon).", "PBEsol+U single point with band energies (16 atoms, 288 k-points, bands at 183 k-points, spin-polarised): 2.6 min on 16 vCPUs (Intel Xeon).", "phono3py and FourPhonon, phonon Boltzmann transport with three-phonon scattering and randomly sampled four-phonon processes, after a fit of force constants to given forces (8 atoms, 1,210 three-phonon q-points): 2.2 min on 16 vCPUs (AMD EPYC).", "Together these used 75 vCPU-hours."]}}